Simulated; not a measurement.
{"formula": "SrAlGeH", "space_group": "P3m1", "property": "effective masses", "method": {"name": "r²SCAN without spin–orbit coupling or phonons, as the bare bands' conductivity masses, averaged over each edge's carriers at 300 K", "program": "The DFT code and BoltzTraP2 26.3.1", "known_error": "In our tests against HSE06 with spin–orbit coupling, r²SCAN's mean masses were 8% off for the electrons of 12 semiconductors and 13% off for the holes of nine, which were mostly too light."}, "notes": ["A carrier's mass is the harmonic mean over directions.", "The distance to the next band is the least at one k-point, among the states within 0.1 eV of the edge.", "Coordinates of k are in the reciprocal axes of the conventional cell."], "values": {"electron_mass_mₑ": 0.31, "electron_masses_by_direction_mₑ": {"in the ab plane": 0.22, "along c": 1.4}, "electron_density_of_states_mass_mₑ": 1.6, "effective_density_of_conduction_states_at_300_K_per_cm3": 5.3e+19, "conduction_bottom_at": "near k = (0.46, 0, 0.13)", "distance_to_the_next_conduction_band_eV": 1.22, "hole_mass_mₑ": 0.59, "hole_masses_by_direction_mₑ": {"in the ab plane": 0.52, "along c": 0.84}, "hole_density_of_states_mass_mₑ": 0.93, "effective_density_of_valence_states_at_300_K_per_cm3": 2.3e+19, "valence_top_at": "near k = (0.01, 0.01, 0.5)", "distance_to_the_next_valence_band_eV": 0.03}, "structure": {"cell": {"a": 4.24, "c": 4.99}, "sites": [["Sr", "1a", 0, 0, 0], ["Al", "1b", "1/3", "2/3", 0.4578], ["Ge", "1c", "2/3", "1/3", 0.5601], ["H", "1b", "1/3", "2/3", 0.1111]], "relaxed_in": "r²SCAN", "starting_structure": "a calculated one from the Materials Project"}, "ground_state": {"method": "r²SCAN", "program": "dft", "energy_above_hull_meV_per_atom": 0, "magnetic_order": "none"}, "notes_on_the_results": {"notes": ["The conduction band comes within 0.02 eV of its bottom at M too.", "The remaining notes are on the crystal's structure and ground state.", "At its size, the gap in r²SCAN is typically 20 to 40% too narrow, by our tests, and can be under half the real one."]}, "run_times": {"this_property": ["r²SCAN single point with band energies, 6 runs (4 atoms, 135 k-points): from 3 s (bands at 102 k-points) to 12 s (bands at 247 k-points) on 4 vCPUs (AMD EPYC), summing to 49 s.", "BoltzTraP2, band interpolation and Boltzmann transport (4 atoms, 4 bands, 591 irreducible k-points): 16 s on 4 vCPUs (Intel Xeon).", "Together these used 4.3 vCPU-minutes."]}}